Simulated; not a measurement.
{"material": "amorphous SiO₂/largely crystalline HfO₂ with an oxide layer of 50% Dy and 50% Ga", "family": "dipole layers between amorphous silica and largely crystalline hafnia", "design": {"dopant": "Ga", "codopant": "Dy", "share": 50}, "added_cations_1e14_per_cm2": {"Dy": 3.63, "Ga": 3.63}, "method": "Learned potentials made this structure. NEP89 quenched the two films, and PET-MAD relaxed them, and then, with every mass set to 25 u, melted the middle of the stack at 5000 K, held it at 3200 K for 4.5 ps, cooled it to 1400 K in 9 ps and then to 100 K, and relaxed it. r²SCAN in our DFT code at 500 eV (PAW, Γ point, dipole correction) then relaxed it for up to 12 steps, towards 0.12 eV/Å. Atoms tagged 0 stayed where the potentials put them, and those tagged 2 moved as one body. The undoped stacks' and crystalline oxides' values were calculated beforehand in our DFT code, with the same PAW files. A threshold shift is the vacuum step of a blank, which is the same stack with a layer of HfO₂, less this stack's. The learned potential is poor for open 4f shells, so it melted Y in place of Dy, and only the DFT relaxation tells the two apart. There Dy is trivalent, with its 4f electrons held in the core, so their levels are left out of the gap.", "check_against_measurements": "This method missed its check: for six elements, differences between mean shifts were 0.32 V off, where 0.25 was allowed and predicting no change gives 0.44. That supports a large change's direction, and not its size. The other quantities are unchecked. Measured with Dy alone, in other stacks: about −0.25 V from a 1 nm cap, of which an unknown share reached the interface (Van Elshocht et al., Journal of Vacuum Science and Technology B 27, 209, 2009). No measured shift was compared for Ga.", "limits": "There is no silicon channel, gate metal or fixed charge, and the layer was put at the interface by hand. The potentials have no explicit long-range electrostatics. PET-MAD's energies favour large dipoles more than r²SCAN's do, so it probably exaggerates differences between layers. The slab's free faces can set its gap. The melt's height is fixed by an assumed volume for each oxide, which the added thickness mostly repeats.", "note": "This is one small glass. Its step scatters from glass to glass by 0.6 to 1.2 V, depending on the layer, so only the mean of many is a prediction. A state's shares are as our DFT code divides it among the atoms, and another division would give other shares.", "caution": "Some of these results are doubtful; see the notes after them.", "zero_of_the_shifts": "The blank only adds HfO₂ to HfO₂, which should shift nothing, yet its vacuum step lies 0.26 ± 0.05 V from that of the stack with no layer, for an unknown cause. So the zero of these shifts is unsure by about that much, and those from the blank were mostly more negative than the measured ones. This layer's mean shift is negative from the blank and positive from the stack with no layer, so the calculation doesn't show which way it moves a threshold.", "threshold_shift_of_all_cells_V": {"mean": -0.204, "standard_error": 0.069, "cells": 127, "mean_from_the_stack_with_no_layer": 0.061}, "r2SCAN": {"vacuum_step_hafnia_less_silica_eV": -0.454, "slab_gap_eV": 3.704, "highest_filled_state_shares": {"O": 0.95, "Si": 0.01, "Hf": 0.01, "Dy": 0.01, "Ga": 0.02}, "lowest_empty_state_shares": {"O": 0.59, "Si": 0.3, "Hf": 0.02, "Dy": 0.02, "Ga": 0.07}, "threshold_shift_V": -0.935, "largest_force_left_eV_per_angstrom": 0.107, "dopants": {"Dy": {"effective_coordination_number": 5.58, "oxygen_bond_angstrom": 2.277, "share_of_its_oxygens_on_Si": 0.5, "share_of_its_oxygens_on_Hf": 0.55}, "Ga": {"effective_coordination_number": 3.89, "oxygen_bond_angstrom": 1.855, "share_of_its_oxygens_on_Si": 0.31, "share_of_its_oxygens_on_Hf": 0.62}}, "Si_O_Si_bridges": 40, "oxygens_on_one_Si": 15, "O_O_bonds": 0}, "structure_from_the_learned_potentials": {"cell_angstrom": [10.5, 10.5, 29.0], "elements": "O O O Si O O Si Si O O O O O O Si O O Si Si O O O Si O O Si Si Si Si O O O Si Si O O O O O O O O O Si O Si O O O O O O Si Si Si O Si O Si O Si O O Si O Si Si O O O O O O O Hf O O O Hf O O O Hf O O O O Hf Hf Hf O Hf Hf Hf O Hf Hf O Hf O Hf Hf O O O Hf Hf O O O O O Hf O O O Hf O O O Hf Hf O Hf O Hf Hf O O O O O O O O O Hf O O O O O O O O O O Dy Ga Ga O O O O Dy O Ga O O Dy Ga O O Dy", "tags": "00101011101100111000011000001111010101111000110011001100011111110000110021212221121112122211212111211121221221111212221222212111111222112222121211111111111111111111", "positions_angstrom": [[1.993, 1.491, 8.895], [4.124, 2.274, 7.498], [4.746, 8.385, 13.067], [9.264, 4.665, 5.974], [0.864, 8.335, 10.031], [5.684, 2.677, 5.467], [4.904, 8.941, 9.139], [8.125, 1.724, 15.731], [8.142, 0.89, 10.324], [8.797, 4.752, 7.529], [8.795, 8.947, 9.943], [2.921, 4.736, 11.829], [2.145, 7.383, 7.958], [10.11, 0.345, 8.65], [6.318, 6.191, 9.905], [0.422, 4.518, 12.24], [3.553, 3.381, 9.785], [0.971, 0.713, 7.888], [4.201, 2.12, 5.892], [4.209, 0.537, 5.53], [8.827, 8.846, 5.984], [7.166, 2.703, 11.954], [8.697, 10.358, 9.232], [0.707, 1.694, 6.605], [6.186, 9.282, 5.963], [2.077, 8.446, 6.726], [9.853, 7.606, 6.293], [4.667, 9.713, 6.351], [8.421, 2.306, 11.081], [7.119, 8.796, 11.927], [5.242, 5.953, 11.014], [6.67, 4.902, 8.947], [0.854, 7.152, 8.923], [0.593, 2.918, 12.571], [7.365, 2.613, 7.598], [5.03, 9.186, 16.779], [4.688, 10.034, 7.94], [5.674, 0.211, 13.08], [1.599, 6.976, 12.149], [1.066, 5.791, 9.88], [8.731, 0.707, 14.562], [10.065, 7.369, 7.92], [2.804, 2.816, 5.319], [7.881, 3.848, 8.515], [4.166, 9.378, 10.415], [6.601, 4.167, 15.029], [1.689, 9.894, 7.33], [1.978, 3.761, 7.596], [1.785, 2.392, 11.571], [7.765, 6.665, 10.505], [3.549, 8.567, 6.05], [7.71, 10.076, 7.987], [6.171, 9.148, 13.201], [3.2, 3.171, 11.343], [2.926, 2.761, 8.465], [8.186, 3.61, 5.301], [1.425, 3.113, 6.211], [5.752, 7.604, 8.969], [0.674, 8.249, 11.65], [9.643, 7.844, 12.062], [8.301, 8.034, 11.163], [9.748, 2.177, 12.046], [1.15, 9.618, 12.311], [1.472, 5.508, 11.478], [9.304, 6.249, 5.557], [7.235, 2.443, 5.975], [7.643, 9.903, 6.376], [7.726, 0.898, 5.685], [8.667, 3.352, 9.838], [4.217, 2.171, 12.074], [0.268, 4.088, 5.64], [0.856, 7.983, 5.742], [8.25, 4.89, 23.647], [6.274, 9.857, 19.187], [1.706, 3.138, 23.271], [1.986, 8.464, 16.489], [8.248, 1.391, 23.642], [0.234, 10.139, 21.885], [9.621, 8.388, 22.172], [4.232, 1.547, 20.099], [9.006, 8.38, 20.115], [0.232, 3.14, 21.883], [7.986, 9.636, 15.896], [3.399, 6.053, 14.795], [9.465, 4.97, 20.05], [2.957, 10.145, 21.687], [3.977, 8.333, 19.956], [1.707, 10.138, 23.273], [1.707, 6.637, 23.266], [6.957, 6.638, 23.274], [6.999, 4.699, 19.374], [3.021, 3.063, 19.569], [4.373, 8.39, 22.169], [2.126, 9.955, 19.663], [3.001, 8.39, 23.639], [8.19, 10.192, 19.426], [8.116, 6.59, 19.552], [1.202, 0.769, 16.28], [6.953, 3.138, 23.271], [9.425, 1.35, 20.005], [8.231, 3.121, 19.612], [0.207, 4.897, 18.196], [0.558, 1.389, 23.699], [4.182, 4.96, 20.071], [3.001, 4.888, 23.637], [9.62, 1.388, 22.171], [0.255, 1.54, 17.973], [5.81, 8.392, 23.699], [5.483, 3.137, 21.881], [4.383, 3.288, 18.121], [6.307, 6.993, 18.698], [1.405, 7.974, 19.279], [0.078, 8.212, 17.46], [2.959, 6.64, 21.683], [1.677, 4.846, 19.511], [5.485, 6.64, 21.884], [4.368, 1.388, 22.171], [0.56, 4.891, 23.697], [5.571, 3.046, 14.447], [8.208, 10.139, 21.688], [6.956, 10.139, 23.271], [9.619, 4.889, 22.172], [8.251, 8.388, 23.645], [5.372, 5.073, 18.217], [0.56, 8.386, 23.698], [2.804, 6.586, 19.613], [3.278, 9.998, 16.167], [7.106, 1.695, 18.985], [1.019, 2.434, 14.089], [0.331, 10.026, 18.511], [9.545, 3.275, 18.087], [8.207, 6.639, 21.689], [0.235, 6.638, 21.877], [5.808, 4.888, 23.696], [1.459, 3.232, 17.275], [8.432, 9.011, 17.733], [4.372, 4.888, 22.167], [5.807, 1.388, 23.698], [2.954, 3.134, 21.684], [2.999, 1.39, 23.647], [3.748, 1.503, 16.103], [8.205, 3.142, 21.687], [1.03, 6.216, 16.931], [5.487, 10.14, 21.878], [3.283, 10.346, 18.221], [9.047, 1.089, 16.95], [6.19, 4.677, 16.512], [3.481, 10.23, 12.349], [2.678, 6.697, 16.244], [5.856, 2.057, 12.99], [9.904, 8.922, 15.618], [9.408, 6.538, 18.026], [1.614, 1.542, 19.539], [6.6, 5.393, 14.01], [4.762, 6.132, 13.171], [6.97, 8.712, 14.517], [5.25, 8.501, 18.502], [3.78, 6.437, 17.821], [6.767, 0.891, 16.145], [5.253, 1.176, 17.991], [2.157, 2.334, 15.773], [2.662, 10.24, 14.281], [8.019, 3.275, 15.335], [0.408, 10.458, 14.35]]}, "structure_after_r2SCAN": {"cell_angstrom": [10.5, 10.5, 29.0], "elements": "O O O Si O O Si Si O O O O O O Si O O Si Si O O O Si O O Si Si Si Si O O O Si Si O O O O O O O O O Si O Si O O O O O O Si Si Si O Si O Si O Si O O Si O Si Si O O O O O O O Hf O O O Hf O O O Hf O O O O Hf Hf Hf O Hf Hf Hf O Hf Hf O Hf O Hf Hf O O O Hf Hf O O O O O Hf O O O Hf O O O Hf Hf O Hf O Hf Hf O O O O O O O O O Hf O O O O O O O O O O Dy Ga Ga O O O O Dy O Ga O O Dy Ga O O Dy", "tags": "00101011101100111000011000001111010101111000110011001100011111110000110021212221121112122211212111211121221221111212221222212111111222112222121211111111111111111111", "positions_angstrom": [[1.993, 1.491, 8.895], [4.124, 2.274, 7.498], [4.574, 8.546, 12.963], [9.264, 4.665, 5.974], [0.805, 8.358, 10.005], [5.684, 2.677, 5.467], [4.835, 8.917, 9.126], [7.908, 2.084, 15.513], [8.134, 0.902, 10.317], [8.797, 4.752, 7.529], [8.734, 8.949, 9.945], [2.789, 4.82, 11.833], [2.145, 7.383, 7.958], [10.11, 0.345, 8.65], [6.244, 6.186, 9.876], [0.23, 4.716, 12.186], [3.498, 3.438, 9.78], [0.971, 0.713, 7.888], [4.201, 2.12, 5.892], [4.209, 0.537, 5.53], [8.827, 8.846, 5.984], [6.968, 2.736, 11.79], [8.69, 10.362, 9.234], [0.707, 1.694, 6.605], [6.186, 9.282, 5.963], [2.077, 8.446, 6.726], [9.853, 7.606, 6.293], [4.667, 9.713, 6.351], [8.306, 2.339, 11.056], [7.0, 8.859, 11.88], [5.089, 5.963, 10.91], [6.662, 4.902, 8.931], [0.854, 7.152, 8.923], [0.409, 3.127, 12.503], [7.365, 2.613, 7.598], [4.796, 9.634, 16.624], [4.688, 10.034, 7.94], [5.53, 0.347, 12.944], [1.529, 7.087, 12.12], [1.035, 5.808, 9.859], [8.502, 1.037, 14.371], [10.065, 7.369, 7.92], [2.804, 2.816, 5.319], [7.881, 3.848, 8.515], [4.002, 9.325, 10.349], [6.403, 4.52, 14.828], [1.689, 9.894, 7.33], [1.978, 3.761, 7.596], [1.556, 2.592, 11.455], [7.655, 6.681, 10.535], [3.549, 8.567, 6.05], [7.71, 10.076, 7.987], [6.012, 9.287, 13.107], [3.029, 3.262, 11.313], [2.926, 2.761, 8.465], [8.186, 3.61, 5.301], [1.425, 3.113, 6.211], [5.711, 7.603, 8.934], [0.558, 8.33, 11.621], [9.546, 7.864, 12.05], [8.194, 8.058, 11.166], [9.588, 2.297, 12.078], [0.984, 9.729, 12.246], [1.369, 5.618, 11.471], [9.304, 6.249, 5.557], [7.235, 2.443, 5.975], [7.643, 9.903, 6.376], [7.726, 0.898, 5.685], [8.665, 3.364, 9.828], [3.979, 2.206, 12.047], [0.268, 4.088, 5.64], [0.856, 7.983, 5.742], [7.948, 5.358, 23.464], [6.008, 10.316, 19.027], [1.404, 3.605, 23.088], [1.736, 8.864, 16.277], [7.946, 1.859, 23.459], [-0.067, 10.606, 21.702], [9.319, 8.856, 21.989], [3.956, 2.01, 19.909], [8.736, 8.833, 19.936], [-0.069, 3.608, 21.7], [7.737, 10.008, 15.745], [3.143, 6.32, 14.666], [9.182, 5.428, 19.864], [2.656, 10.613, 21.504], [3.727, 8.773, 19.784], [1.405, 10.606, 23.09], [1.405, 7.105, 23.083], [6.656, 7.106, 23.091], [6.726, 5.151, 19.161], [2.741, 3.522, 19.378], [4.071, 8.858, 21.986], [1.852, 10.419, 19.498], [2.699, 8.858, 23.456], [7.921, 10.65, 19.266], [7.833, 7.048, 19.369], [1.0, 1.143, 16.152], [6.652, 3.605, 23.088], [9.148, 1.813, 19.822], [7.954, 3.576, 19.416], [-0.068, 5.346, 18.039], [0.256, 1.857, 23.516], [3.922, 5.415, 19.874], [2.699, 5.355, 23.454], [9.319, 1.856, 21.988], [-0.006, 1.974, 17.809], [5.508, 8.86, 23.516], [5.181, 3.605, 21.698], [4.105, 3.731, 17.934], [6.045, 7.438, 18.485], [1.158, 8.419, 19.085], [-0.169, 8.64, 17.32], [2.657, 7.108, 21.5], [1.407, 5.308, 19.342], [5.183, 7.108, 21.701], [4.066, 1.855, 21.988], [0.258, 5.359, 23.514], [5.351, 3.457, 14.154], [7.907, 10.606, 21.505], [6.654, 10.606, 23.088], [9.317, 5.357, 21.989], [7.949, 8.856, 23.462], [5.11, 5.501, 17.99], [0.258, 8.854, 23.514], [2.559, 7.031, 19.424], [3.043, 10.406, 16.028], [6.862, 2.154, 18.745], [0.866, 2.73, 14.01], [0.058, 10.47, 18.359], [9.29, 3.717, 17.907], [7.905, 7.106, 21.506], [-0.067, 7.106, 21.694], [5.507, 5.356, 23.513], [1.235, 3.637, 17.14], [8.173, 9.457, 17.587], [4.07, 5.356, 21.984], [5.505, 1.856, 23.514], [2.652, 3.602, 21.501], [2.698, 1.858, 23.464], [3.547, 1.909, 15.935], [7.903, 3.61, 21.504], [0.771, 6.643, 16.776], [5.185, 10.607, 21.695], [3.021, 10.78, 18.063], [8.824, 1.517, 16.749], [5.964, 4.989, 16.317], [3.327, 10.349, 12.239], [2.412, 7.084, 16.053], [5.661, 2.204, 12.908], [9.663, 9.33, 15.477], [9.139, 6.99, 17.856], [1.341, 1.987, 19.379], [6.432, 5.785, 13.858], [4.531, 6.306, 13.046], [6.768, 8.923, 14.462], [4.997, 8.95, 18.344], [3.524, 6.869, 17.623], [6.532, 1.284, 15.919], [4.99, 1.617, 17.818], [1.947, 2.722, 15.655], [2.475, 10.605, 14.129], [7.808, 3.626, 15.079], [0.218, 10.785, 14.211]]}, "notes_on_the_results": {"known_limit": "Where our DFT code holds a lanthanide's 4f shell in the core, it uses pslibrary's PAW files with an added f projector. That projector was set by agreement with VASP, so a repeat in VASP isn't wholly independent. "}, "run_times": ["melt and quench of 2 cells with the learned potential PET-MAD, 64 runs (164 atoms): 2,379 to 7,115 s each on 4 vCPUs (AMD EPYC, Intel Xeon).", "r²SCAN relaxation in our DFT code, 128 runs (164 atoms): 133 to 1,207 s each on 16 vCPUs (AMD EPYC, Intel Xeon).", "HSE06 single point in our DFT code, 4 runs (164 atoms): 446 to 975 s each on 16 vCPUs (AMD EPYC, Intel Xeon)."]}